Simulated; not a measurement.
{"formula": "Ti5Nb", "space_group": "Amm2", "property": "magnetic moments under pressure", "method": {"name": "r²SCAN, from cells of slightly less and more volume with the shape and atoms relaxed, at 0 K", "program": "dft", "known_error": "In our tests of r²SCAN on three strongly magnetic metals, the net moment's fall with pressure was within 12% of the measured one in two of them, but three times too small in YFe₂, and in 29 crystals whose d ln m/d ln V was 1 or more, another meta-GGA found no magnetic order in half, and typically differed by a factor of two in the rest."}, "caution": "The crystal's structure or ground state is in some doubt; see the notes after the results.", "structure": {"cell": {"a": 4.449, "b": 3.293, "c": 14.373}, "sites": [["Ti", "2a", 0, 0, 0], ["Ti", "2a", 0, 0, 0.331], ["Ti", "2a", 0, 0, 0.664], ["Ti", "2b", 0.5, 0, 0.1943], ["Ti", "2b", 0.5, 0, 0.8627], ["Nb", "2b", 0.5, 0, 0.5263]], "relaxed_in": "r²SCAN", "starting_structure": "a calculated one from the Alexandria database"}, "values": {"log_moment_slope_with_log_volume": 5.31, "hydrostatic_bulk_modulus_GPa": 110}, "ground_state": {"method": "r²SCAN", "program": "dft", "energy_above_hull_meV_per_atom": 66, "magnetic_order": "antiferromagnetic"}, "notes_on_the_results": {"notes": ["With 2% less and more volume (steps of 0.02 in ln V), and the shape and atoms relaxed, in the same magnetic order, the pressure changes by +2.27 and −2.11 GPa, which is a bulk modulus of 110 GPa. Each 1% of volume changes a by 0.44%, b by 0.28% and c by 0.28%.", "The integral of the spin density's size, which is 0.63 μB per atom, changes by −10.98% when squeezed and by +10.25% when stretched, so d ln m/d ln V is 5.31.", "The remaining notes are on the crystal's structure and ground state.", "Started from a learned potential's guess instead, DFT relaxes the crystal into another form, with space group Amm2 and 17.50 Å³ per atom, which is 7 meV per atom lower, and which the energy above the hull doesn't count.", "Only some starts reach its moments, and DFT often gives such a metal moments that the real one lacks, so this one's may not be real.", "In its magnetic order, a distortion strains the crystal by up to 0.3% and shifts atoms by up to 0.03 Å, which is averaged out in the structure that is given."]}, "run_times": {"this_property": ["r²SCAN relaxation in a fixed cell, 7 runs (12 atoms, 420 k-points, spin-polarised): from 60 s (4 steps) to 3.0 min (3 steps) on 16 vCPUs, summing to 16 min."]}}